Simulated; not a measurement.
{"formula": "Rb2IrBr4F2", "space_group": "I4/mmm", "property": "effective masses", "method": {"name": "r²SCAN+rVV10 without spin–orbit coupling or phonons, as the bare bands' conductivity masses, averaged over each edge's carriers at 300 K", "program": "The DFT code and BoltzTraP2 26.3.1"}, "notes": ["A carrier's mass is the harmonic mean over directions.", "The distance to the next band is the least at one k-point, among the states within 0.1 eV of the edge.", "The masses are averaged over magnetic domains.", "A density-of-states mass is that of one band with both spins which would hold as many carriers.", "Spin–orbit coupling on its heavy atoms can change the masses markedly.", "The moments are held in their order, which a real crystal may have lost at 300 K. Another order, even of nearly the same energy, can halve or double a heavy mass.", "Coordinates of k are in the reciprocal axes of the conventional cell.", "The remaining notes are on the crystal's structure and ground state.", "Without a U, the gap in r²SCAN+rVV10 of a compound with moments on an open d shell can be several times too narrow.", "The magnetic orders were compared without spin–orbit coupling, which is strong on Ir, and can change which is lowest.", "r²SCAN+rVV10 can choose the wrong magnetic order, or give one to a crystal that really has none."], "caution": "Some of these results are doubtful; see the notes after them.", "values": {"electron_mass_mₑ": 7.9, "electron_masses_by_direction_mₑ": {"in the ab plane": 8.2, "along c": 7.5}, "electron_density_of_states_mass_mₑ": 5.1, "effective_density_of_conduction_states_at_300_K_per_cm3": 2.9e+20, "conduction_bottom_at": "Γ", "distance_to_the_next_conduction_band_of_its_spin_eV": 1.39, "distance_to_the_conduction_bottom_of_the_other_spin_eV": 1.23, "hole_mass_mₑ": 5.5, "hole_masses_by_direction_mₑ": {"in the ab plane": 6.0, "along c": 4.8}, "hole_density_of_states_mass_mₑ": 3.4, "effective_density_of_valence_states_at_300_K_per_cm3": 1.6e+20, "valence_top_at": "zone-boundary point k = (0, 0, 1)", "distance_to_the_next_valence_band_of_its_spin_eV": 0.28, "distance_to_the_valence_top_of_the_other_spin_eV": 0.27}, "structure": {"cell": {"a": 7.246, "c": 9.486}, "sites": [["Rb", "4d", 0, 0.5, 0.25], ["Ir", "2a", 0, 0, 0], ["Br", "8h", 0.242, 0.242, 0], ["F", "4e", 0, 0, 0.2043]], "relaxed_in": "r²SCAN+rVV10", "starting_structure": "a calculated one, made by putting other elements into a structure from the Materials Project or the Crystallography Open Database and relaxing it with the learned potential PET-OMat"}, "ground_state": {"method": "r²SCAN+rVV10", "program": "dft", "energy_above_hull_meV_per_atom": 56, "magnetic_order": "ferromagnetic", "kind_of_order_is_decided_in_this_method": false}, "notes_on_the_results": {"notes": ["The gap of these bands, 0.29 eV, is well under HSE06's, 1.64, so their edges may be other states than the real ones, or have other shapes.", "The remaining notes are on the crystal's structure and ground state.", "The magnetic order is undecided, since the lowest states are too close to rank with confidence.", "The gap depends on the order: in r²SCAN+rVV10 and on the same k-points, another state, with opposed spins and no net moment, has a gap that is 0.12 eV wider.", "A distortion to a lower symmetry strains the crystal by up to 0.2%, which is averaged out in the structure that is given."], "on_the_method": {"known_error": "We have no test on magnets or on bands as narrow as its electrons' and holes', whose masses depend strongly on the functional, and whose real carriers often hop as small polarons."}}, "run_times": {"this_property": ["r²SCAN+rVV10 single point with band energies, 4 runs (9 atoms, 180 k-points, spin-polarised): from 20 s to 36 s (both of those: bands at 320 k-points) on 16 vCPUs, summing to 2.0 min.", "BoltzTraP2, band interpolation and Boltzmann transport (9 atoms, 5 bands, 379 irreducible k-points): 5 s on 4 vCPUs (AMD EPYC).", "Together these used 33 vCPU-minutes."]}}